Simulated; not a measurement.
{"formula": "TiIr2", "space_group": "C2/m", "property": "optical response and colour of a metal", "method": {"name": "r²SCAN", "program": "dft", "known_error": "In our tests on 21 metals, its reflectance near 633 nm missed the measured one by 4 percentage points in the median, but by 19 to 28 in copper, TiN and AuAl₂, and in an earlier test by 38 in VN."}, "notes": ["The spectrum is that of independent particles, without local fields or spin–orbit coupling. The free electrons' damping isn't calculated, but taken as 0.1 eV. The transitions between bands are smeared by 0.1 eV, and their lifetimes, which would smooth peaks and dips, are left out.", "A reflectance is a flat surface's at normal incidence, and the colour is that of its mirror reflection in daylight. They and ε are means over polarisations. The film is free-standing and has that mean ε, and the sunlight is AM1.5G. The sphere is far smaller than the wavelength, and a value for a range is a mean over photon energy. The dip is the lowest clear local minimum from 390 to 750 nm, and its place is only rough.", "The lowest plasmon is taken as the first energy at which ε₁ rises through zero with an ε₂ under 2, or under 5 if that zero is sharp."], "caution": "The crystal's structure or ground state is in some doubt; see the notes after the results.", "structure": {"cell": {"a": 8.587, "b": 3.896, "c": 5.409, "beta": 105.49}, "sites": [["Ti", "4i", 0.3505, 0, 0.1824], ["Ir", "2a", 0, 0, 0], ["Ir", "2c", 0, 0, 0.5], ["Ir", "4i", 0.3246, 0, 0.6719]], "relaxed_in": "r²SCAN", "starting_structure": "a calculated one from the Alexandria database"}, "values": {"unscreened_plasma_energy_of_free_electrons_eV": 4.39, "least_unscreened_plasma_energy_over_polarisations_eV": 3.71, "polarisation_of_plasmon_and_onset": "in the direction in which the crystal conducts best", "lowest_plasmon_eV": null, "interband_onset_eV": null, "reflectance_percent": {"450 nm": 62, "550 nm": 60, "633 nm": 58, "650 nm": 57}, "permittivity_at_633_nm": {"ε1": 15, "ε2": 33}, "dip_in_reflectance": {"wavelength_nm": 660, "reflectance_percent": 57}, "interband_ε2": {"0.5 eV": 52, "0.75 eV": 45, "1 eV": 39, "1.25 eV": 38, "1.5 eV": 37, "2 eV": 34, "3 eV": 31, "5 eV": 11}, "colour_CIELAB": {"L*": 82, "a*": -1, "b*": -2, "C*": 2}, "sunlight_absorbed_by_an_opaque_piece_percent": 39, "daylight_through_a_10_nm_film_percent": 11, "width_of_hyperbolic_range_eV": 0.0, "absorption_of_a_small_sphere_in_water_um2_per_um3": {"400 to 700 nm": 6.9, "700 to 1350 nm": 3.2}, "mean_interband_ε2_from_800_to_2500_nm": 41}, "ground_state": {"method": "r²SCAN", "program": "dft", "energy_above_hull_meV_per_atom": 42, "magnetic_order": "none"}, "notes_on_the_results": {"notes": ["The free electrons' plasma energy is 4.39 eV (4.8 along b, 4.6 along c and 3.7 perpendicular to the bc plane). The plasmon is given for light polarised in the direction in which the crystal conducts best. That polarisation's ε₁ first rises through zero at 0.85 eV, but with an ε₂ of 42 that is too damped to count as a plasmon. That polarisation has no plasmon up to 24 eV.", "Up to 8 eV, the mean ε₂ of the transitions between bands has a local peak of 37 at 2.4 eV. For light polarised in the direction in which the crystal conducts best, the ε₂ of the transitions between bands is already over 1 at 0.3 eV, the lowest energy that is looked at, so no onset is given.", "The absorption of a small sphere of it in water has no strong, clear peak between 0.5 and 5 eV, but rises to 42 μm² per μm³ by 5 eV. The sphere's plasmon needs ε₁ near −3.5 and a small ε₂.", "From 0.45 eV to 0.84 eV, ε₁ is negative for one polarisation and positive for another, and that is the widest of several such stretches. But to count as hyperbolic it has to be larger in size than ε₂ in both, and no such range is 0.05 eV wide. Within that stretch it comes nearest at 0.67 eV, where ε is −11 + 52i along b and 12 + 62i nearly perpendicular to the bc plane.", "The remaining notes are on the crystal's structure and ground state.", "Another structure of this formula, one built by analogy with a form of TaIr₂, in space group Cmmm, lies 41 meV per atom below the crystal."]}, "run_times": {"this_property": ["r²SCAN single point with independent-particle optics (6 atoms, 768 k-points, 192-point k-mesh for the optics, 105 bands, k·p interpolation between the k-points): 1.7 min on 4 vCPUs (Intel Xeon)."]}}